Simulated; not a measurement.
{"series": "Capture at the levels of Zn_Si in 4H-SiC", "what_changes": "the charge", "about": "These values are gathered from the members' own records, and the series may have further members that aren't given here. A pair of members is compared in the methods that have both. The methods disagree on it if two put it in opposite orders, each by more than any stated margin, and it's otherwise too close to tell if one is within that margin. Signs are counted likewise. A percentage is null where the mean size is within the margin. Agreement between methods doesn't show that they're right.", "quantities": [{"quantity": "the level above the valence band, in eV", "methods_and_checks": ["DFT, in supercells of 120 to 224 sites, with the screened hybrid HSE06, r²SCAN with 1/ε∞ of exact exchange (DD-r²SCAN), the middle-range hybrid HISS and plain r²SCAN. Each has its own band edges and its own curves, along the line between the two charges' minima. A small v is a vacancy. HSE06's levels passed their lab check, missing 55 measured ones, mostly in Si, Ge and GaN, by 0.13 eV on average (10% of the gap), while HISS's and r²SCAN's failed it. HSE06's differences within a host missed by 0.14 eV, nearly their own mean size, its only three in oxides were about 0.4 eV too shallow, and no gate oxide or silicon nitride was checked."], "members": [{"member": "(+1/0)", "note": "It lies on the hexagonal site of Si. Its own record has further notes. It's outside the gap in r²SCAN.", "HSE06": 0.22, "DD-r²SCAN": 0.36, "HISS": 0.41, "r²SCAN": -0.02}, {"member": "(0/-1)", "note": "It lies on the hexagonal site of Si. Its own record has further notes.", "HSE06": 0.72, "DD-r²SCAN": 0.87, "HISS": 0.92, "r²SCAN": 0.48}, {"member": "(-1/-2)", "note": "It lies on the hexagonal site of Si.", "HSE06": 1.25, "DD-r²SCAN": 1.42, "HISS": 1.52, "r²SCAN": 0.98}], "agreement": {"margin": 0.03, "all methods": {"on_each_member's_sign": {"disagree": 0}, "on_each_pair's_order": {"agree": 3, "disagree": 0}}, "DD-r²SCAN against HSE06": {"on_each_member's_sign": {"agree": 3, "disagree": 0}, "on_each_pair's_order": {"agree": 3, "disagree": 0}, "mean_difference": 0.153, "mean_absolute_difference_as_percent_of_the_mean_size": 21.0, "mean_absolute_difference_in_changes_between_members_as_percent_of_their_mean_size": 2.9}, "HISS against HSE06": {"on_each_member's_sign": {"agree": 3, "disagree": 0}, "on_each_pair's_order": {"agree": 3, "disagree": 0}, "mean_difference": 0.22, "mean_absolute_difference_as_percent_of_the_mean_size": 30.1, "mean_absolute_difference_in_changes_between_members_as_percent_of_their_mean_size": 7.8}, "r²SCAN against HSE06": {"on_each_member's_sign": {"disagree": 0}, "on_each_pair's_order": {"agree": 3, "disagree": 0}, "mean_difference": -0.25, "mean_absolute_difference_as_percent_of_the_mean_size": 34.2, "mean_absolute_difference_in_changes_between_members_as_percent_of_their_mean_size": 2.9}}}, {"quantity": "the mean of the two charges' relaxation energies, in eV", "methods_and_checks": ["DFT, in supercells of 120 to 224 sites, with the screened hybrid HSE06, r²SCAN with 1/ε∞ of exact exchange (DD-r²SCAN), the middle-range hybrid HISS and plain r²SCAN. Each has its own band edges and its own curves, along the line between the two charges' minima. A small v is a vacancy. These missed their lab check: 20 in HSE06, mostly in GaN, were too large by 0.17 eV on average (53% of their mean), as an offset and not a factor, though changes within a host were good to 28%."], "members": [{"member": "(+1/0)", "note": "It lies on the hexagonal site of Si. Its own record has further notes.", "HSE06": 0.3, "DD-r²SCAN": 0.33, "HISS": 0.41, "r²SCAN": 0.22}, {"member": "(0/-1)", "note": "It lies on the hexagonal site of Si. Its own record has further notes.", "HSE06": 0.3, "DD-r²SCAN": 0.32, "HISS": 0.42, "r²SCAN": 0.2}, {"member": "(-1/-2)", "note": "It lies on the hexagonal site of Si.", "HSE06": 0.37, "DD-r²SCAN": 0.39, "HISS": 0.49, "r²SCAN": 0.27}], "agreement": {"margin": 0.03, "all methods": {"on_each_member's_sign": {"agree": 3, "disagree": 0}, "on_each_pair's_order": {"disagree": 0}}, "DD-r²SCAN against HSE06": {"on_each_member's_sign": {"agree": 3, "disagree": 0}, "on_each_pair's_order": {"disagree": 0}, "mean_difference": 0.0233, "mean_absolute_difference_as_percent_of_the_mean_size": 7.2, "mean_absolute_difference_in_changes_between_members_as_percent_of_their_mean_size": 14.3}, "HISS against HSE06": {"on_each_member's_sign": {"agree": 3, "disagree": 0}, "on_each_pair's_order": {"disagree": 0}, "mean_difference": 0.117, "mean_absolute_difference_as_percent_of_the_mean_size": 36.1, "mean_absolute_difference_in_changes_between_members_as_percent_of_their_mean_size": 14.3}, "r²SCAN against HSE06": {"on_each_member's_sign": {"agree": 3, "disagree": 0}, "on_each_pair's_order": {"disagree": 0}, "mean_difference": -0.0933, "mean_absolute_difference_as_percent_of_the_mean_size": 28.9, "mean_absolute_difference_in_changes_between_members_as_percent_of_their_mean_size": 28.6}}}, {"quantity": "the classical barrier to capturing a hole, in eV, where the level is in the gap and the curves give one under 2.5", "methods_and_checks": ["DFT, in supercells of 120 to 224 sites, with the screened hybrid HSE06, r²SCAN with 1/ε∞ of exact exchange (DD-r²SCAN), the middle-range hybrid HISS and plain r²SCAN. Each has its own band edges and its own curves, along the line between the two charges' minima. A small v is a vacancy. These missed their lab check: half of 16 in HSE06 were 0.12 to 2.3 eV where the measured activation energy is under 0.09, so a high one doesn't show that the real capture is slow."], "members": [{"member": "(+1/0)", "note": "It lies on the hexagonal site of Si. Its own record has further notes. DD-r²SCAN's rests on an extended curve.", "HSE06": 0.0, "DD-r²SCAN": 0.0, "HISS": 0.0}, {"member": "(0/-1)", "note": "It lies on the hexagonal site of Si. Its own record has further notes. HSE06's, DD-r²SCAN's, HISS's and r²SCAN's rest on an extended curve."}, {"member": "(-1/-2)", "note": "It lies on the hexagonal site of Si. HSE06's, DD-r²SCAN's, HISS's and r²SCAN's rest on an extended curve."}]}]}